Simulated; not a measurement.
{"formula": "Sc3Hf4N8", "space_group": "C2/m", "property": "Bader charges", "method": {"name": "r²SCAN, with Bader's analysis of the density", "program": "our DFT code", "known_error": "In our tests on over 100 crystals, our DFT code's and VASP's mean charges of an element differed by 0.01 e in the median, and by about 0.3 e at most, in perchlorates, where our DFT code's match a calculation with all the electrons."}, "notes": ["Sites are numbered by element in the order of the structure's list, and are given only where an element's atoms differ by 0.05 e or more.", "A Bader charge is not an oxidation state: in a salt it's usually smaller, and in an alloy it also counts how the atoms share the space.", "Our own script averages the atoms' charges, and gives any maximum of the density on a bond between two like atoms of a non-metal or metalloid to those atoms.", "Electrons between the atoms, as in an electride, count as an atom's unless the density has a maximum there.", "The values leave out spin–orbit coupling."], "structure": {"cell": {"a": 8.934, "b": 8.999, "c": 6.357, "beta": 134.62}, "sites": [["Sc", "2a", 0, 0, 0], ["Sc", "4e", 0.25, 0.25, 0], ["Hf", "2b", 0, 0.5, 0], ["Hf", "2d", 0, 0.5, 0.5], ["Hf", "4f", 0.25, 0.25, 0.5], ["N", "4g", 0, 0.2516, 0], ["N", "4h", 0, 0.26, 0.5], ["N", "4i", 0.2604, 0, 0.5052], ["N", "4i", 0.2661, 0, 0.0247]], "relaxed_in": "r²SCAN", "starting_structure": "a calculated one from the Alexandria database"}, "values": {"mean_charges_e": {"Sc": 1.86, "Hf": 2.3, "N": -1.85}, "charges_of_unlike_sites_e": {"N1": -1.92, "N2": -1.82, "N3": -1.83, "N4": -1.81}, "mean_basin_volumes_Å3": {"Sc": 8.8, "Hf": 10.6, "N": 14.1}}, "ground_state": {"method": "r²SCAN", "program": "our DFT code", "energy_above_hull_meV_per_atom": 79, "magnetic_order": "none"}, "run_times": {"this_property": ["Our DFT code, r²SCAN single point with Bader charges (15 atoms, 8×8×8 k-mesh): 26 s on 16 vCPUs (AMD EPYC)."]}}